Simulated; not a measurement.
{"formula": "Mg2C", "space_group": "Fm-3m", "property": "point defect", "of": {"defect": "interstitial C"}, "method": {"name": "HSE06 supercell at one k-point, with the atoms held where r²SCAN left them after a search in PBEsol, and corrected for its size", "program": "VASP 6.6.1, with our DFT code for the band gap and the permittivities, and pydefect 0.10.1 for the correction", "known_error": "This sort of defect wasn't checked systematically, but donors' levels deeper than 0.1 eV were 0.3 eV from measured ones on average, and anion vacancies' 0.5 eV."}, "notes": ["Each charge's spin was chosen at a k-point that splits degenerate levels, and in PBEsol unless another came close there, so a higher one may be the true one. Only the nearest neighbours are listed, so longer bonds may be left out.", "The remaining notes are on the crystal's structure and ground state.", "The gap in r²SCAN is typically 20 to 30% too narrow, by our tests."], "caution": "Some of these results are doubtful; see the notes after them.", "structure": {"cell": {"a": 5.422}, "sites": [["Mg", "8c", 0.25, 0.25, 0.25], ["C", "4a", 0, 0, 0]], "relaxed_in": "r²SCAN", "starting_structure": "a calculated one from the Materials Cloud three-dimensional crystals database, as copied in the data set Massive Atomic Diversity"}, "values": {"host_band_gap_eV": 1.4, "stable_charges": null, "transition_levels": [{"charges": "+2/+1", "above_valence_band_eV": null, "below_conduction_band_eV": null}, {"charges": "+1/0", "above_valence_band_eV": null, "below_conduction_band_eV": null}]}, "ground_state": {"method": "r²SCAN", "program": "our DFT code", "energy_above_hull_meV_per_atom": 161, "magnetic_order": "none"}, "notes_on_the_results": {"notes": ["Charges from +4 to −2 were calculated, in a supercell of 60 atoms whose images lie 10.1 Å apart. There, at one mean-value k-point, away from Γ, VASP relaxed 25 defect structures with PBEsol, and then, with r²SCAN, the best at each charge that the defect held. A relaxation stops, often at its first step in the second functional, once it is predicted to gain under 4 meV more in the first or 8 meV in the second, and that gain is counted. One that runs out of steps may have up to 50 meV left. The size correction (after Kumagai and Oba) uses a static permittivity of 15.1.", "VASP then ran HSE06 on four of the defect's structures and on the perfect cell, with the atoms held. Those are the states that were stable in r²SCAN or might become so, and the hybrid hasn't tested any other charge. The valence-band top is the perfect cell's highest level, moved by r²SCAN's step from its k-point to the true top, and the gap of 1.4 eV is HSE06's by our DFT code.", "As the Fermi level rises through the gap, the defect's charge seems to go from +2 to +1, then 0. (+2/+1) isn't settled: at a charge of +1, the study in r²SCAN, with self-interaction taken out, traps its electron, and the hybrid binds it less than that study does, and by under 0.6 eV if at all, on a structure from that study. Whatever that state's energy, the charges +2 and 0 cross 1.11 eV above the valence-band top and 0.28 eV below the conduction-band bottom. (+1/0) isn't settled: at a charge of +1, the study in r²SCAN, with self-interaction taken out, traps its electron, and the hybrid binds it less than that study does, and by under 0.6 eV if at all, on a structure from that study. The charge of 0 may not be stable at all, since the state at a charge of +1 may lie lower. No negative state was found to be stable in the gap.", "Counting from the valence-band top, the study from r²SCAN's energies, in the same gap, has (+2/+1) at 0.59 eV; (+1/0) not settled. That study's energy at a charge of +1 isn't plain r²SCAN's, whose self-interaction tends to spread a carrier. The trapped electron's energy is taken from its orbital, as calculated in the same structure without that carrier. Not all of that study's levels are settled.", "At a charge of +2, it has 1 C at 1.27 Å. At a charge of 0, with two unpaired electrons and 66% of the atoms' spin on two C, it has 1 C at 1.38 Å.", "At a charge of +2, HSE06 leaves a force of 1.6 eV/Å, net of any in the perfect cell, on an atom, so that state might gain up to some tenths of an eV by relaxing. With self-interaction taken out, the study in r²SCAN traps an electron 0.81 eV from the conduction-band bottom, at a charge of +1. Methods can differ by half an eV or more on such a carrier, even on one structure.", "These further numbers aren't settled. A state at a charge of +1 isn't counted, since a carrier is bound less than in r²SCAN with its self-interaction taken out. If it is counted, then by HSE06's own states, at +2, +1 and 0, (+2/+1) lies 0.50 eV below the conduction-band bottom, and (+1/0) lies 0.07 eV below the conduction-band bottom."]}, "run_times": {"this_property": ["Our DFT code, r²SCAN single point (3 atoms, 6×6×6 k-mesh): 4 s on 4 vCPUs (AMD EPYC).", "Our DFT code, HSE06 single point with band energies, 2 runs (3 atoms, 7×7×7 k-mesh): 7 s (bands at 1 k-point) and 10 s (bands at 3 k-points) on 16 vCPUs (AMD EPYC).", "Our DFT code, r²SCAN single point with band energies (3 atoms, 432 k-points, bands at 4 k-points): 4 s on 4 vCPUs (AMD EPYC).", "Our DFT code, r²SCAN DFPT Γ-point phonons, permittivity and Born charges with their ground state (3 atoms, 7×7×7 k-mesh, further k-points of its own for the field's response): 9 s on 4 vCPUs (AMD EPYC).", "pydefect, finite-size charge corrections, 31 runs: 1 to 3 s each on 4 vCPUs, summing to 68 s.", "Its runs, timed or not, include those on the perfect crystal, and the semilocal search for the defect's structures."]}}